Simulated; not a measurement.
{"formula": "BaTiO3", "space_group": "P6_3/mmc", "property": "band gap under pressure", "method": {"name": "r²SCAN, from cells of slightly less and more volume with the shape and atoms relaxed, at 0 K", "program": "dft", "known_error": "In our tests of r²SCAN on nine mostly stiff crystals without moments, the gap's dE/d ln V was on average 1.0 eV from the measured one and its dE/dP 7 meV per GPa, though a soft crystal's error per GPa can be many times that."}, "notes": ["The remaining notes are on the crystal's structure and ground state.", "The crystal lies 8 meV per atom above another structure of this formula, a measured one (COD 9016624) in space group R3m.", "A real form can lie above another if it is made at high pressure or temperature. DFT can also misrank two forms, as r²SCAN puts rutile above anatase, and hcp Co above bcc.", "The gap in r²SCAN is typically 20 to 30% too narrow, by our tests."], "values": {"gap_slope_with_pressure_meV_per_GPa": 8.4, "gap_slope_with_log_volume_eV": -1.3, "least_direct_gap_slope_with_log_volume_eV": -1.3, "hydrostatic_bulk_modulus_GPa": 155}, "measured": ["Measured on BaTiO3 (P4mm): bulk modulus 162 GPa.", "Measured on BaTiO3 (P4mm): bulk modulus 174 GPa.", "Measured on BaTiO3 (P4mm): bulk modulus 156 GPa."], "structure": {"cell": {"a": 5.727, "c": 13.954}, "sites": [["Ba", "2b", 0, 0, 0.25], ["Ba", "4f", "1/3", "2/3", 0.097], ["Ti", "2a", 0, 0, 0], ["Ti", "4f", "1/3", "2/3", 0.6537], ["O", "6h", 0.5179, 0.0358, 0.25], ["O", "12k", 0.1652, 0.3304, 0.5806]], "relaxed_in": "r²SCAN", "starting_structure": "a measured one from the Crystallography Open Database"}, "ground_state": {"method": "r²SCAN", "program": "dft", "energy_above_hull_meV_per_atom": 8, "band_gap_eV": 2.24, "magnetic_order": "none"}, "notes_on_the_results": {"notes": ["With 2% less and more volume (steps of 0.02 in ln V), and the shape and atoms relaxed, the pressure changes by +3.25 and −2.97 GPa, which is a bulk modulus of 155 GPa. Each 1% of volume changes a by 0.35% and c by 0.30%.", "The r²SCAN gap changes by +26 meV when squeezed and by −26 meV when stretched, so dE/d ln V is −1.30 eV and dE/dP is 8.4 meV per GPa.", "The gap stays direct, so the least direct gap has nearly the same slope."]}, "run_times": {"this_property": ["r²SCAN relaxation in a fixed cell, 5 runs (30 atoms, 147 k-points): from 13 s (3 steps) to 24 s (5 steps) on 16 vCPUs (AMD EPYC), summing to 78 s.", "r²SCAN single point with band energies, 4 runs (30 atoms, 32 k-points): from 6 s (bands at 20 k-points) to 11 s (bands at 34 k-points) on 16 vCPUs (AMD EPYC), summing to 31 s.", "Together these used 29 vCPU-minutes."]}}